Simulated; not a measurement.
{"formula": "Mg2Ir5AlSi2", "space_group": "P4/mbm", "property": "Bader charges", "method": {"name": "r²SCAN, with Bader's analysis of the density", "program": "our DFT code", "known_error": "In our tests on over 100 crystals, our DFT code's and VASP's mean charges of an element differed by 0.01 e in the median, and by about 0.3 e at most, in perchlorates, where our DFT code's match a calculation with all the electrons."}, "notes": ["A Bader charge is not an oxidation state: in a salt it's usually smaller, and in an alloy it also counts how the atoms share the space.", "Our own script averages the atoms' charges, and gives any maximum of the density on a bond between two like atoms of a non-metal or metalloid to those atoms.", "Electrons between the atoms, as in an electride, count as an atom's unless the density has a maximum there.", "The values leave out spin–orbit coupling."], "values": {"mean_charges_e": {"Mg": 1.67, "Ir": -1.71, "Al": 2.09, "Si": 1.56}, "mean_basin_volumes_Å3": {"Mg": 5.4, "Ir": 23.2, "Al": 5.2, "Si": 7.6}}, "structure": {"cell": {"a": 9.529, "c": 3.239}, "sites": [["Mg", "4g", 0.1716, 0.6716, 0], ["Ir", "2c", 0, 0.5, 0.5], ["Ir", "8j", 0.072, 0.2029, 0.5], ["Al", "2a", 0, 0, 0], ["Si", "4g", 0.3703, 0.8703, 0]], "relaxed_in": "r²SCAN", "starting_structure": "a calculated one from the Alexandria database"}, "ground_state": {"method": "r²SCAN", "program": "our DFT code", "energy_above_hull_meV_per_atom": 80, "magnetic_order": "none"}, "run_times": {"this_property": ["Our DFT code, r²SCAN single point with Bader charges (20 atoms, 288 k-points): 40 s on 16 vCPUs (Intel Xeon)."]}}